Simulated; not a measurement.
{"formula": "In3AlP4", "space_group": "P-43m", "property": "point defect", "of": {"defect": "Al vacancy"}, "method": {"name": "r²SCAN supercell at one k-point, searched from several starting structures in PBEsol, corrected for its size, and set against HSE06's band edges", "program": "VASP 6.6.1, with our DFT code for the band edges and the permittivity, and pydefect 0.10.1 for the correction", "known_error": "This sort of defect wasn't checked systematically, but donors' levels deeper than 0.1 eV were 0.4 eV from measured ones on average, and anion vacancies' 0.6 eV, and localised holes were up to 0.8 eV too deep; formation energies were 0.5 eV off for Schottky and Frenkel pairs, nearly all in halides, and a like calculation of neutral oxygen vacancies was 0.8 eV off."}, "notes": ["At a charge of −1 or above, the vacancy's holes can bond the anions around it in many ways. So further starting structures brought those anions together, or moved one towards the empty site. The most promising new structures, if any, were also relaxed in r²SCAN, and count where it finds them clearly lower. A still lower one isn't ruled out.", "The remaining notes are on the crystal's structure and ground state.", "The gap in r²SCAN is typically 20 to 30% too narrow, by our tests."], "caution": "Some of these results are doubtful; see the notes after them.", "structure": {"cell": {"a": 5.793}, "sites": [["In", "3c", 0, 0.5, 0.5], ["Al", "1a", 0, 0, 0], ["P", "4e", 0.2386, 0.2386, 0.2386]], "relaxed_in": "r²SCAN", "starting_structure": "a calculated one from the Alexandria database"}, "values": {"host_band_gap_eV": 2.0, "stable_charges": [3, 1, -3], "further_charges_may_be_stable": true, "transition_levels": [{"charges": "+3/+1", "above_valence_band_eV": 0.38, "below_conduction_band_eV": 1.62}, {"charges": "+1/-3", "above_valence_band_eV": 1.23, "below_conduction_band_eV": 0.78}], "formation_energy_with_fermi_level_at_valence_band_top_eV": {"+3": 0.98, "+2": 1.61, "+1": 1.75, "0": 3.07, "-1": 4.55, "-3": 6.65}, "formation_energy_with_fermi_level_in_mid_gap_eV": 2.75, "growth_for_these_energies": {"favours_the_defect": "most", "chemical_potentials_from_elements_at_0_K_eV": {"Al": -1.49}, "in_equilibrium_with": ["the phases into which the crystal would decompose, in its place", "elemental P", "solid AlP from the Materials Project"]}, "opposite_growth": {"chemical_potentials_from_elements_at_0_K_eV": {"Al": -0.74}, "in_equilibrium_with": ["the phases into which the crystal would decompose, in its place", "elemental In", "solid AlP from the Materials Project", "solid InP from the Materials Project"], "adds_to_formation_energy_eV": 0.76}}, "ground_state": {"method": "r²SCAN", "program": "our DFT code", "energy_above_hull_meV_per_atom": 9, "magnetic_order": "none"}, "notes_on_the_results": {"notes": ["Charges from +3 to −3 were calculated, in a supercell of 48 atoms whose images lie 10.0 Å apart. There, at one mean-value k-point, away from Γ, VASP relaxed 42 defect structures with PBEsol, and then, with r²SCAN, the best at each charge that the defect held. A relaxation stops, often at its first step in the second functional, once it is predicted to gain under 4 meV more in the first or 8 meV in the second, and that gain is counted. One that runs out of steps may have up to 50 meV left. The size correction (after Kumagai and Oba) uses a static permittivity of 11.7.", "Aligned by the mean electrostatic potential, HSE06's valence-band top lies 0.25 eV below r²SCAN's, and its conduction-band bottom 0.06 eV above r²SCAN's, whose gap is 1.69 eV with the supercell's settings. Unless it is said below, a deep level stays put while those edges move, so its depth changes by that edge's shift.", "The level (+3/+1) takes more than one electron at once (negative U), and there the charge +2 lies 0.25 eV higher. The level (+1/−3) takes more than one electron at once (negative U), and there the charge 0 lies 0.10 eV higher, −1 lies 0.35 eV higher and −2 lies 0.04 eV higher with its hole self-trapped (and its self-interaction taken out).", "At a charge of −3, its 4 nearest P (at first 2.39 Å away) move about 0.1 Å inwards. At a charge of +1, one P atom nearby moves 2.5 Å, into the empty site, and then has 3 P at 2.27 Å. At a charge of +3, one P atom nearby moves 2.4 Å, into the empty site, and then has 3 P at 2.26 Å.", "At a charge of −1 it or the atoms near it can rearrange, but the best such structure that was found misses being stable by 0.35 eV where it comes nearest: one P atom nearby moves 2.5 Å, into the empty site, and then has 3 P at 2.26 to 2.29 Å.", "These energies put the crystal 9 meV per atom above its competing phases of other formulas, which is within the functional's error, so it is taken as level with them, which narrows the chemical potentials' range or fixes them.", "The energy for the charge of −2 is that of a trapped hole, with its self-interaction taken out.", "The following capture's numbers are only for information, and aren't settled, since one of its two states is never stable. At a charge of −2 the defect can capture an electron from the conduction-band bottom, which frees 0.82 eV. The atoms then move, and give 0.47 eV to phonons, so the emission peaks at 0.35 eV. Of that relaxation, 0.11 eV is the correction for the cell's size, mostly for the ions' polarisation beyond it. The motion and its forces are only those within the cell. By the forces that set off that motion, the phonons' mean energy is 18 meV, and so the Huang–Rhys factor is 26. That makes the band 0.22 eV wide at half its height in the cold, and 0.37 eV at 300 K. The two states' parabolas cross 0.07 eV up, which is the classical barrier to capture without light. Any error in HSE06's gap passes into these energies. This capture is at the level (−2/−3), 1.18 eV above the valence-band top and 0.82 eV below the conduction-band bottom. That isn't among the levels above, since the state at a charge of −2 misses being stable by 0.04 eV where it comes nearest. In that state the hole traps itself. 57% of its orbital is on one P. The P's 3 bonds to In, of 2.50 Å, lengthen by 0.02 Å. The P moves 0.42 Å relative to those neighbours. Stiff modes rule the phonons' mean energy, so the Huang–Rhys factor is a lower bound. By these energies so much of what the capture frees goes to phonons that it would hardly give light, so its peak and width are only for information. In our tests in GaN, this method's emission peaks were 0.15 to 0.9 eV too low.", "With the Fermi level at the valence-band top, the formation energy is 5.46 eV at a charge of −2. By these runs that charge is never stable.", "The size correction reaches 1.8 eV, so the energy at a charge of −3 is less sure. At a charge of +1 and +3 it has in effect become P on Al's site beside a vacancy of P. No barrier to that change was calculated, so a plain vacancy may persist, with other levels. Only the nearest neighbours are listed, so longer bonds may be left out."]}, "run_times": {"this_property": ["Our DFT code, r²SCAN single point (8 atoms, 54 k-points): 5 s on 4 vCPUs (AMD EPYC).", "Our DFT code, HSE06 single point with band energies (8 atoms, 54 k-points, bands at 1 k-point): 16 s on 16 vCPUs (AMD EPYC).", "Our DFT code, r²SCAN single point with band energies (8 atoms, 5×5×5 k-mesh, bands at 4 k-points): 6 s on 4 vCPUs (AMD EPYC).", "Our DFT code, r²SCAN DFPT Γ-point phonons, permittivity and Born charges with their ground state (8 atoms, 5×5×5 k-mesh, further k-points of its own for the field's response): 20 s on 16 vCPUs (AMD EPYC).", "pydefect, finite-size charge corrections, 49 runs: 1 to 4 s each on 4 vCPUs, summing to 1.9 min.", "Its runs, timed or not, include those on the perfect crystal, and any on an element, but not those behind its hull of competing phases."]}}